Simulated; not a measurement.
{"formula": "Si", "space_group": "Fd-3m", "property": "the band gap in LAK, TASK, mTASK or HLE17, semilocal stand-ins for a hybrid", "method": {"name": "a meta-GGA made for gaps, starting from the crystal as relaxed in r²SCAN", "program": "VASP 6.6.1", "settings": {"functional": "HLE17"}, "run_in": "HLE17", "in_general": "Each meta-GGA is self-consistent on the ground state's structure and magnetic order, without spin–orbit coupling. In our tests against measured gaps, mean errors for s–p semiconductors and wide-gap insulators were: TASK +0.1 and −0.5 eV, mTASK +0.4 and +0.5, LAK −0.2 and −2.4, HLE17 −0.3 and −1.7, and r²SCAN −0.6 and −2.5. All were low for oxides with empty d shells, and TASK averaged −0.7 in oxides and fluorides. VASP gives the levels, and our own scripts find the band edges. Any check in GPAW calls Libxc through a wrapper of our own for LAK and HLE17, and makes some of its PAW files afresh.", "caveats": ["HLE17's authors scaled its exchange and correlation empirically, partly to match semiconductors' measured band gaps, and this crystal may have been among those used."]}, "values": {"band_gap_in_HLE17_in_eV": 1.6, "excess_of_the_least_direct_gap_over_the_band_gap_in_HLE17_in_eV": 1.65}, "structure": {"origin_choice": 2, "cell": {"a": 5.444}, "sites": [["Si", "8a", 0.125, 0.125, 0.125]], "relaxed_in": "r²SCAN", "starting_structure": "a measured one from the Crystallography Open Database"}, "notes_on_the_results": {"notes": ["Band gap in HLE17, by VASP, on the structure that r²SCAN gave: 1.60 eV, indirect, from Γ to a point near k = (0.82, 0, 0). The least direct gap is 3.25 eV, at L. Here k is in the reciprocal axes of the conventional cell.", "Band gap in r²SCAN itself, by our DFT code in the ground state: 0.77 eV, indirect, from Γ to a point near k = (0.86, 0, 0)."]}, "run_times": {"this_calculation": ["VASP, HLE17 ground state and band-edge search (2 atoms, 432 k-points): 45 s on 16 vCPUs (AMD EPYC)."]}}